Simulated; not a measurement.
{"title": "Sb (adatom) + Si (top layer) → Sb (top layer) + Si (adatom), on Si(001)-2×1, strained by −1.5% in its plane, with its path", "sort": "an adatom's exchange into the top layer", "process": "epitaxy on Si from the vapour, or its doping, pretreatment or contamination", "equation": "Sb (adatom) + Si (top layer) → Sb (top layer) + Si (adatom)", "surface": "Si(001)-2×1, strained by −1.5% in its plane: rows of dimers, eight to a cell. It is clean. Before the step it holds one adatom, in the lowest place that was found outside the top layer. The displaced atom ends wherever the lowest path that was found leaves it, which needn't be its own lowest place.", "series": [{"series": "an adatom's exchange into the top layer, as the dopant changes (crystal: Si; face: (001)-2×1; cover: none; strain: strained by −1.5% in its plane)", "what_changes": "the dopant", "here": "Sb"}, {"series": "an adatom's exchange into the top layer, as the strain changes (dopant: Sb; crystal: Si; face: (001)-2×1; cover: none)", "what_changes": "the strain", "here": "strained by −1.5% in its plane"}], "method": {"slab": "The slab has 7 atomic layers, and was built, before its strain, at the bulk's r²SCAN+rVV10 lattice constants. Its lowest two layers are held, as is the underside's ending of H. The top's reconstruction and cover were chosen, and weren't tested against others. For this record DFT relaxed all but the 64 held atoms of the slab's 145 (Si₁₁₂SbH₃₂), in a periodic cell of 15.14 by 15.14 Å at 90° (2.29 nm²) that is 22.5 Å high.", "dft": "Plane-wave PAW DFT in our DFT code, with a cutoff of 510 eV (around which the plane waves fade out), the single k-point (0.25, 0.25), Gaussian smearing of 0.02 eV and a dipole correction. Structures were converged on r²SCAN+rVV10's own forces, to 0.03 eV/Å unless a doubt says otherwise, by our optimiser, in which a learned potential only chooses the next point. Each energy is then a single point with a search for lower electronic states, magnetic ones included. The values in HSE06-D3(BJ), rev-vdW-DF2 and RPBE are such single points on r²SCAN+rVV10's structures, and not those methods' own minima or saddles. RPBE has no dispersion term, so can put a state that dispersion binds, as it does a large adsorbed molecule, far too high.", "search": "Paths were searched with the potential PET-MAD (PET-MAD-S 1.6, learned from r²SCAN without spin), with D3(BJ) added. It relaxed 48 chains of images to 8 given ends, and found 43 paths, repeats included. 5 of the lowest paths were then tried in DFT. A path, or another reaction altogether, may exist.", "zero_point_terms": "They are harmonic, from the vibrations of 6 atoms at and around the reacting bonds, with all the others held. Each is for r²SCAN+rVV10's own states, and needn't suit a method whose value is between others. ", "warnings": "The optimiser's points go through the program's interface for dynamics, which can warn of a trajectory's energy whenever the search jumps to an unrelated structure. A real change of electronic state at a given structure shows against its single point, and is then listed as a doubt."}, "known_errors": ["This sort of step hasn't been checked against measurements. Where 17 of our saddles' energies from the gas were set against experiments, mostly for small molecules on silicon and metals, r²SCAN+rVV10 was off by 0.38 eV on average (70% of their mean size), and too low in 16. On the same structures the error was 0.30 eV (55%) in rev-vdW-DF2, 0.28 eV (51%) in RPBE.", "In 94 random steps of this kind, a second search with two to four times the tries found a path more than 0.1 eV lower, or one with no barrier, in 6, where barriers averaged 1.0 eV. Six slower ones hadn't ended, and neither search can find a mechanism that wasn't among its routes.", "On our structures, mostly of non-metals, VASP's single points repeated 133 of r²SCAN+rVV10's barriers to 0.008 eV on average (1% of their mean size), and 159 reaction energies to 0.012 eV (1%). A finer k-mesh moved such values by under 0.01 eV on average (under 1%), and by 0.17 eV at most.", "Energies are electronic ones, extrapolated to no smearing, with no zero-point, thermal or entropy terms and no spin–orbit coupling. They hold for this slab and coverage, and the slab's size wasn't varied for this case."], "reacting_bonds": {"where_the_product's_search_began": "the Sb adatom takes a top Si atom's place, and pushes it out onto the surface"}, "outcome": "No path for this step was found, so the barrier is unknown. One search ended thus: “The search hadn't ended after 540 DFT calculations.” The product is the lowest that a separate search with the potential found, relaxed by DFT.", "values": [{"quantity": "barrier", "definition": "No path was found.", "eV": null}, {"quantity": "reaction energy", "definition": "The energy of the surface after the step less that of the surface before the step. It's negative where the step releases energy.", "eV": {"r²SCAN+rVV10": -0.34, "HSE06-D3(BJ)": -0.33, "rev-vdW-DF2": -0.28, "RPBE": -0.25}, "agreement": "The slab's 3 methods with dispersion agree on the sign, and span 0.06 eV, or 18% of r²SCAN+rVV10's value. RPBE, without dispersion, has the same sign as r²SCAN+rVV10.", "zero_point_term_to_add_eV": {"r²SCAN+rVV10": 0.01}}], "notes": ["HSE06-D3(BJ)'s values are less sure, since the program warned of the surface before the step and the surface after the step (dispersion reference change)."], "states": {"about": "All of these are r²SCAN+rVV10's, unless a key names another method. An atom's number is its place in the cell, and a bonded neighbour is any atom within about 1.3 times the sum of the covalent radii, which at a saddle can be a mere contact. Energies count from the surface before the step, with any arriving gas far away. Bader's charges are left out where their basins were doubtful, and on a slab with covalent bonds between like atoms, where their signs can mislead. Löwdin's are on another scale, and are too positive by the electrons that their orbitals miss, as their mean shows. Atoms' moments are Hirshfeld's. A slab's gap and edges are those of the whole thin slab at its k-points, surface states and underside included, so they aren't the material's own. Those points omit Γ, so they can overstate even the slab's gap, and serve only to compare states. The dipole is the whole cell's, and is positive where its positive end is on top.", "in_order": [{"state": "the surface before the step", "is": "a minimum", "energy_eV": 0.0, "bonded_neighbours_Å": {"Si10": "Si9 2.35, Si26 2.35, Si22 2.41, Sb145 2.59", "Sb145": "Si10 2.59, Si6 2.61, Si22 2.62"}, "loewdin_charges_e": {"Si10": 0.08, "Sb145": 0.2, "mean of all atoms": 0.04}, "moments_muB": {"cell": 1.0, "Si9": 0.55}, "gap_eV": {"r²SCAN+rVV10": 0.62, "HSE06-D3(BJ)": 0.98}, "band_edges_from_the_vacuum_eV": {"r²SCAN+rVV10": {"highest_filled": -5.17, "lowest_empty": -4.55}, "HSE06-D3(BJ)": {"highest_filled": -5.32, "lowest_empty": -4.34}}, "dipole_e_Å": -0.19}, {"state": "the surface after the step", "is": "a minimum", "energy_eV": -0.34, "bonded_neighbours_Å": {"Si10": "Si13 2.35, Si9 2.36, Si25 2.42", "Sb145": "Si22 2.59, Si26 2.59, Si9 2.65"}, "loewdin_charges_e": {"Si10": 0.0, "Sb145": 0.13, "mean of all atoms": 0.04}, "moments_muB": {"cell": 1.0, "Si14": 0.56}, "gap_eV": {"r²SCAN+rVV10": 0.71, "HSE06-D3(BJ)": 1.06}, "band_edges_from_the_vacuum_eV": {"r²SCAN+rVV10": {"highest_filled": -5.26, "lowest_empty": -4.55}, "HSE06-D3(BJ)": {"highest_filled": -5.4, "lowest_empty": -4.34}}, "dipole_e_Å": -0.21, "other_bonds_since_the_reactants": "Si9–Sb145, Si10–Si13, Si10–Si25 and Si26–Sb145 formed, and Si6–Sb145, Si10–Si22, Si10–Si26 and Si10–Sb145 parted"}]}, "structures": {"about": "Positions in Å of the reacting groups and the atoms that hold them, with the vacuum along +z. The slab is periodic in its plane, so two bonded atoms may be printed a cell apart. The minima and saddles are r²SCAN+rVV10's.", "the surface before the step": "Si6 2.79 3.86 14.97; Si9 0.57 7.55 14.97; Si10 2.91 7.49 15.00; Si13 0.54 11.36 15.37; Si22 3.75 5.68 13.63; Si25 0.08 9.55 13.89; Si26 3.71 9.42 13.92; Sb145 4.26 5.63 16.21", "the surface after the step": "Si6 2.77 3.74 14.63; Si9 0.70 7.71 15.15; Si10 -0.61 9.50 15.97; Si13 0.80 11.20 15.14; Si22 3.70 5.70 13.82; Si25 0.04 9.46 13.63; Si26 3.76 9.46 13.83; Sb145 3.31 7.58 15.55"}, "run_times": ["relaxations with the learned potential PET-MAD and D3(BJ), 5 runs (145 atoms): 85 to 146 s each on 8 vCPUs (AMD EPYC, Intel Xeon).", "r²SCAN+rVV10 relaxation in our DFT code, with the learned potential PET-MAD choosing the steps, 7 runs (145 atoms): 205 to 691 s each on 16 vCPUs (AMD EPYC, Intel Xeon).", "r²SCAN+rVV10 single point in our DFT code, with a search for lower electronic states, 7 runs (145 atoms): 111 to 274 s each on 16 vCPUs (AMD EPYC).", "search for the step's paths with the learned potential PET-MAD and D3(BJ), 2 runs (145 atoms): 4,725 to 11,264 s each on 16 vCPUs (AMD EPYC, Intel Xeon).", "r²SCAN+rVV10 search for saddles and their ends in our DFT code, with the learned potential PET-MAD choosing the steps, 2 runs (145 atoms): 32,551 to 39,780 s each on 16 vCPUs (AMD EPYC, Intel Xeon).", "search for the lowest product with the learned potential PET-MAD and D3(BJ) (145 atoms): 71 s on 16 vCPUs (Intel Xeon).", "rev-vdW-DF2 single point in our DFT code, with a search for lower electronic states, 2 runs (145 atoms): 103 to 134 s each on 16 vCPUs (AMD EPYC).", "RPBE single point in our DFT code, with a search for lower electronic states, 2 runs (145 atoms): 94 to 117 s each on 16 vCPUs (AMD EPYC).", "HSE06-D3(BJ) single point in our DFT code, with a search for lower electronic states, 2 runs (145 atoms): 19 to 21 s each on one H200.", "r²SCAN+rVV10 force constants by finite differences in our DFT code, 2 runs (145 atoms): 963 to 977 s each on 16 vCPUs (AMD EPYC)."]}